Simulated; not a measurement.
{"formula": "NiSeO3", "space_group": "Pnma", "property": "magnetic ordering temperature, exchange couplings and magnons", "method": {"name": "r²SCAN+U (U = 2.4 eV on Ni) fit to collinear orders' energies, with a classical Monte Carlo", "program": "The DFT code and UppASD 6.0.2", "known_error": "On oxides and fluorides with a U it was mostly too low, and came within a quarter of the measured ordering temperature for 7 of 9 in our first test but only 1 of 11 in a second, where it gave 0.1 to 2 times the measured one, and it was far too high for a ferromagnetic iodide."}, "notes": ["The couplings are from the energies of collinear orders, with the relaxed crystal held. 15 runs were made, in cells of up to 40 atoms. The k-meshes have 24 to 54 points.", "The magnons are from linear spin-wave theory without anisotropy.", "The Curie–Weiss temperature is much rougher than an ordering temperature, and can have the wrong sign where couplings compete.", "A coupling's neighbours are the number of such pairs that an atom of its first site has, on average.", "With the same couplings, quantum spins S would have mean-field and Curie–Weiss temperatures (S + 1)/S times as large as these classical ones.", "With a U the couplings and magnons may still be too strong. Classical spins order too low, which can hide that in the temperature.", "The remaining notes are on the crystal's structure and ground state.", "A real form can lie above another if it is made at high pressure or temperature. DFT can also misrank two forms, as r²SCAN puts rutile above anatase, and hcp Co above bcc.", "In our tests on oxides of divalent Mn or Ni, the gap in r²SCAN with a U was mostly too narrow, by up to 1.8 eV.", "r²SCAN+U can choose the wrong magnetic order, or give one to a crystal that really has none."], "structure": {"cell": {"a": 5.905, "b": 7.55, "c": 4.947}, "sites": [["Ni", "4a", 0, 0, 0], ["Se", "4c", 0.0213, 0.25, 0.4805], ["O", "4c", 0.0719, 0.25, 0.8238], ["O", "8d", 0.1829, 0.0754, 0.361]], "relaxed_in": "r²SCAN+U (U = 2.4 eV on Ni)", "starting_structure": "a calculated one from the Materials Project"}, "values": {"neel_temperature_K": 59, "mean_field_temperature_K": 79, "curie_weiss_temperature_K": -73, "model_keeps_the_order": true, "magnon_bandwidth_meV": 21, "fastest_magnon_speed_km_per_s": 7.7, "slowest_magnon_speed_km_per_s": 6.4, "mean_spins_with_what_they_induce_μB": {"Ni": 2.0}, "chief_couplings": [{"pair": "Ni–Ni", "distance_Å": 3.77, "neighbours": 2, "spins": "opposed", "J_meV": -2.09}, {"pair": "Ni–Ni", "distance_Å": 3.85, "neighbours": 4, "spins": "opposed", "J_meV": -3.47}, {"pair": "Ni–Ni", "distance_Å": 4.95, "neighbours": 2, "spins": "parallel", "J_meV": 0.11}, {"pair": "Ni–Ni", "distance_Å": 5.39, "neighbours": 4, "spins": "parallel", "J_meV": 0.14}, {"pair": "Ni–Ni", "distance_Å": 6.22, "neighbours": 4, "spins": "opposed", "J_meV": -0.39}]}, "measured": ["The measured Néel temperature is 98 K, from the magnetic susceptibility (quoted by Iasir et al., arXiv:1910.09923, 2019).", "Measured: Néel temperature 104 K (distorted perovskite, neutron powder diffraction)."], "ground_state": {"method": "r²SCAN+U", "program": "dft", "energy_above_hull_meV_per_atom": 17, "magnetic_order": "antiferromagnetic"}, "notes_on_the_results": {"notes": ["They are fitted to E = −Σ J e·e over pairs of unit vectors, so a positive J favours parallel spins. There are 7 couplings, out to 6.2 Å, which take in those of longer bonds. Of the couplings, 2 are too small to tell from none, and taken as none. The fit misses the energies by 0.06 meV per spin, where those energies span 20 meV per spin.", "All of one atom's couplings add up to: Ni +20.4 meV. In such a sum each counts as positive where it favours this order. In the model, parallel spins lie 20 meV per spin above this order, with the structure held.", "In the model this order is stable against every small turn, so no spiral, canting or other order lies lower.", "The remaining notes are on the crystal's structure and ground state.", "The crystal lies 17 meV per atom above another structure of this formula, one from the Materials Project in space group C2/c."]}, "run_times": {"this_property": ["r²SCAN+U single point, 4 runs (20 atoms, 54 k-points, spin-polarised): 22 to 28 s each on 4 vCPUs (AMD EPYC), summing to 1.7 min.", "r²SCAN+U single point, 11 runs (40 atoms, spin-polarised): from 18 s (3×3×3 k-mesh) to 65 s (24 k-points) on 16 vCPUs (AMD EPYC), summing to 5.5 min.", "UppASD, classical Heisenberg Monte Carlo temperature scan with the model's ground state and spin waves (4 spins and 32 couplings per cell, supercells of some thousands of spins): 19 s on 16 vCPUs (AMD EPYC).", "Together these used 99 vCPU-minutes."]}}